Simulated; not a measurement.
{"material": "amorphous B₀.₆Hf₀.₄O₁.₇ on 4H-SiC", "family": "amorphous insulators on GaN and silicon carbide", "design": {"channel": "4H-SiC", "host": "B", "guest": "Hf", "share": 0.4, "nitrogen": 0}, "what": "one periodic stack of amorphous B₀.₆Hf₀.₄O₁.₇ and 4H-SiC(0001), with two interfaces", "formula": "Hf16B24C120H24O80Si120", "method": "Quenched from the melt with the learned potential PET-MAD, and partly relaxed in r²SCAN with the channel's inner planes held. The barriers use this stack's line-up, HSE06 edges for the channel, and dielectric-dependent PBE0 edges for the vibrating glass. The channel is two mirrored halves, whose backs are capped with hydrogen and face each other across a gap.", "check_against_measurements": {"summary": "Barriers for holes were compared with 18 photoemission values from three groups, mostly of simple oxides on GaN. A change of insulator within one group's values was 0.63 eV off, against 1.03 eV for predicting no change, but among the metal oxides alone it was hardly better than predicting no change. Barriers for electrons failed the same check (1.6 eV off, no better than no change), and oxynitrides, the interface's own dipole and the other properties are unchecked.", "properties": {"barrier for holes": {"bar": "missed, with an error in a change of 0.63 eV, where 0.5 was allowed and predicting no change gives 1.03", "least_change_taken_as_resolved": "0.65 eV"}}, "failed": {"barrier for electrons": "an error in a change of 1.63 eV, against a bar of 0.50 and 1.60 for predicting no change"}}, "known_limit": "Against 12 measured cases on GaN and SiC, ten of this method's conduction edges were within about 0.8 eV, as often high as low. MgO's was about 3 eV too low, and that of an oxide of Al and Ti 1.5 eV too high. So a change in the barrier for electrons between insulators was no better than predicting none.", "caveats": ["By our own rule, a cell is partly crystallised if its cations' strongest Bragg peak is over half a perfect crystal's. Glassy ones have 0.15 to 0.4 of it, and some lie between.", "The hybrid's gaps of these glasses can miss those of real films by about 2 eV either way. Silica's is 9.9 eV against a measured 8.9 (Afanas'ev and Stesmans, 2000), and MgO's barriers on GaN are 2.3 eV for holes and 0.1 for electrons, against a measured 1.2 and 2.8 (Supardan and colleagues, 2019)."], "quench_ps": 13.8, "partly_crystallised": false, "strongest_bragg_peak_of_the_cations": 0.26, "barriers_ev": {"electrons": 2.472, "holes": 2.278}, "r2scan_gap_at_one_k_point_ev": 1.768, "largest_force_left_ev_angstrom": 0.047, "structure_from_learned_potential": {"lattice_angstrom": [[9.228, 5.328, 0.0], [-9.228, 5.328, 0.0], [0.0, 0.0, 45.577]], "sites_fractional": [["Si", 0.998, 0.5035, 0.6011], ["Si", 0.1664, 0.8356, 0.6005], ["Si", 0.0036, 0.9946, 0.6017], ["Si", 0.167, 0.3324, 0.5945], ["Si", 0.3289, 0.6627, 0.6053], ["Si", 0.3414, 0.1687, 0.6015], ["Si", 0.5022, 0.499, 0.6007], ["Si", 0.6703, 0.839, 0.6019], ["Si", 0.5009, 0.9995, 0.6008], ["Si", 0.6704, 0.3333, 0.6012], ["Si", 0.8321, 0.6653, 0.6018], ["Si", 0.8307, 0.1606, 0.6008], ["C", 0.1681, 0.6677, 0.5886], ["C", 0.3343, 0.0004, 0.5868], ["C", 0.1695, 0.1656, 0.5885], ["C", 0.3338, 0.5005, 0.5881], ["C", 0.4976, 0.8289, 0.589], ["C", 0.5034, 0.3345, 0.5869], ["C", 0.6669, 0.6693, 0.5884], ["C", 0.8391, 0.9999, 0.5873], ["C", 0.6688, 0.1659, 0.5866], ["C", 0.8326, 0.5009, 0.5868], ["C", 0.9982, 0.83, 0.5867], ["C", 0.9988, 0.3326, 0.5886], ["Si", 0.1675, 0.6677, 0.5467], ["Si", 0.3339, 0.0002, 0.5459], ["Si", 0.1672, 0.1659, 0.5457], ["Si", 0.3339, 0.5011, 0.5457], ["Si", 0.4988, 0.832, 0.5469], ["Si", 0.501, 0.3334, 0.5459], ["Si", 0.6671, 0.6675, 0.5464], ["Si", 0.834, 0.9993, 0.546], ["Si", 0.6667, 0.1663, 0.5458], ["Si", 0.833, 0.5006, 0.5459], ["Si", 0.9989, 0.8321, 0.5458], ["Si", 0.999, 0.3331, 0.5457], ["C", 0.1667, 0.5, 0.5323], ["C", 0.3333, 0.8333, 0.5323], ["C", 0.1667, 1.0, 0.5323], ["C", 0.3333, 0.3333, 0.5323], ["C", 0.5, 0.6667, 0.5323], ["C", 0.5, 0.1667, 0.5323], ["C", 0.6667, 0.5, 0.5323], ["C", 0.8333, 0.8333, 0.5323], ["C", 0.6667, 1.0, 0.5323], ["C", 0.8333, 0.3333, 0.5323], ["C", 0.0, 0.6667, 0.5323], ["C", 0.0, 0.1667, 0.5323], ["Si", 0.1667, 0.5, 0.4908], ["Si", 0.3333, 0.8333, 0.4908], ["Si", 0.1667, 1.0, 0.4908], ["Si", 0.3333, 0.3333, 0.4908], ["Si", 0.5, 0.6667, 0.4908], ["Si", 0.5, 0.1667, 0.4908], ["Si", 0.6667, 0.5, 0.4908], ["Si", 0.8333, 0.8333, 0.4908], ["Si", 0.6667, 1.0, 0.4908], ["Si", 0.8333, 0.3333, 0.4908], ["Si", 0.0, 0.6667, 0.4908], ["Si", 0.0, 0.1667, 0.4908], ["C", 0.1667, 0.6667, 0.477], ["C", 0.3333, 0.0, 0.477], ["C", 0.1667, 0.1667, 0.477], ["C", 0.3333, 0.5, 0.477], ["C", 0.5, 0.8333, 0.477], ["C", 0.5, 0.3333, 0.477], ["C", 0.6667, 0.6667, 0.477], ["C", 0.8333, 0.0, 0.477], ["C", 0.6667, 0.1667, 0.477], ["C", 0.8333, 0.5, 0.477], ["C", 0.0, 0.8333, 0.477], ["C", 0.0, 0.3333, 0.477], ["Si", 0.1667, 0.6667, 0.4355], ["Si", 0.3333, 0.0, 0.4355], ["Si", 0.1667, 0.1667, 0.4355], ["Si", 0.3333, 0.5, 0.4355], ["Si", 0.5, 0.8333, 0.4355], ["Si", 0.5, 0.3333, 0.4355], ["Si", 0.6667, 0.6667, 0.4355], ["Si", 0.8333, 0.0, 0.4355], ["Si", 0.6667, 0.1667, 0.4355], ["Si", 0.8333, 0.5, 0.4355], ["Si", 0.0, 0.8333, 0.4355], ["Si", 0.0, 0.3333, 0.4355], ["C", 1.0, 0.5, 0.4219], ["C", 0.1667, 0.8333, 0.4219], ["C", 0.0, 0.0, 0.4219], ["C", 0.1667, 0.3333, 0.4219], ["C", 0.3333, 0.6667, 0.4219], ["C", 0.3333, 0.1667, 0.4219], ["C", 0.5, 0.5, 0.4219], ["C", 0.6667, 0.8333, 0.4219], ["C", 0.5, 1.0, 0.4219], ["C", 0.6667, 0.3333, 0.4219], ["C", 0.8333, 0.6667, 0.4219], ["C", 0.8333, 0.1667, 0.4219], ["Si", 1.0, 0.5, 0.3803], ["Si", 0.1667, 0.8333, 0.3803], ["Si", 0.0, 0.0, 0.3803], ["Si", 0.1667, 0.3333, 0.3803], ["Si", 0.3333, 0.6667, 0.3803], ["Si", 0.3333, 0.1667, 0.3803], ["Si", 0.5, 0.5, 0.3803], ["Si", 0.6667, 0.8333, 0.3803], ["Si", 0.5, 1.0, 0.3803], ["Si", 0.6667, 0.3333, 0.3803], ["Si", 0.8333, 0.6667, 0.3803], ["Si", 0.8333, 0.1667, 0.3803], ["C", 0.1667, 0.6667, 0.3665], ["C", 0.3333, 0.0, 0.3665], ["C", 0.1667, 0.1667, 0.3665], ["C", 0.3333, 0.5, 0.3665], ["C", 0.5, 0.8333, 0.3665], ["C", 0.5, 0.3333, 0.3665], ["C", 0.6667, 0.6667, 0.3665], ["C", 0.8333, 0.0, 0.3665], ["C", 0.6667, 0.1667, 0.3665], ["C", 0.8333, 0.5, 0.3665], ["C", 0.0, 0.8333, 0.3665], ["C", 0.0, 0.3333, 0.3665], ["H", 0.1667, 0.6667, 0.343], ["H", 0.3333, 0.0, 0.343], ["H", 0.1667, 0.1667, 0.343], ["H", 0.3333, 0.5, 0.343], ["H", 0.5, 0.8333, 0.343], ["H", 0.5, 0.3333, 0.343], ["H", 0.6667, 0.6667, 0.343], ["H", 0.8333, 0.0, 0.343], ["H", 0.6667, 0.1667, 0.343], ["H", 0.8333, 0.5, 0.343], ["H", 0.0, 0.8333, 0.343], ["H", 0.0, 0.3333, 0.343], ["Si", 0.0007, 0.5002, 0.0007], ["Si", 0.1637, 0.8353, 0.0002], ["Si", 0.9933, 0.0077, 0.9987], ["Si", 0.1638, 0.3411, 0.9991], ["Si", 0.3363, 0.6681, 0.9992], ["Si", 0.3378, 0.1711, 0.9999], ["Si", 0.4988, 0.4992, 0.001], ["Si", 0.6645, 0.8355, 0.0011], ["Si", 0.5016, 0.9999, 0.9983], ["Si", 0.6617, 0.3339, 0.0003], ["Si", 0.841, 0.6747, 0.999], ["Si", 0.8318, 0.1676, 0.002], ["C", 0.1676, 0.6688, 0.0132], ["C", 0.3342, 0.0011, 0.0125], ["C", 0.1664, 0.1712, 0.011], ["C", 0.3322, 0.5007, 0.0141], ["C", 0.499, 0.835, 0.0142], ["C", 0.4994, 0.3351, 0.0154], ["C", 0.6692, 0.6686, 0.0131], ["C", 0.83, 0.001, 0.015], ["C", 0.665, 0.1685, 0.0135], ["C", 0.8331, 0.5024, 0.0124], ["C", 0.0006, 0.8424, 0.0138], ["C", 0.9982, 0.3341, 0.015], ["Si", 0.1673, 0.6671, 0.0549], ["Si", 0.3337, 0.0, 0.0546], ["Si", 0.1666, 0.1675, 0.0543], ["Si", 0.3328, 0.4999, 0.0552], ["Si", 0.4996, 0.8337, 0.0552], ["Si", 0.4998, 0.3336, 0.0558], ["Si", 0.6675, 0.6671, 0.0549], ["Si", 0.8328, 0.9997, 0.0558], ["Si", 0.666, 0.1667, 0.0551], ["Si", 0.8331, 0.5005, 0.0547], ["Si", 0.9999, 0.8355, 0.0551], ["Si", 0.0, 0.3336, 0.0557], ["C", 0.1667, 0.5, 0.0689], ["C", 0.3333, 0.8333, 0.0689], ["C", 0.1667, 1.0, 0.0689], ["C", 0.3333, 0.3333, 0.0689], ["C", 0.5, 0.6667, 0.0689], ["C", 0.5, 0.1667, 0.0689], ["C", 0.6667, 0.5, 0.0689], ["C", 0.8333, 0.8333, 0.0689], ["C", 0.6667, 1.0, 0.0689], ["C", 0.8333, 0.3333, 0.0689], ["C", 0.0, 0.6667, 0.0689], ["C", 0.0, 0.1667, 0.0689], ["Si", 0.1667, 0.5, 0.1105], ["Si", 0.3333, 0.8333, 0.1105], ["Si", 0.1667, 1.0, 0.1105], ["Si", 0.3333, 0.3333, 0.1105], ["Si", 0.5, 0.6667, 0.1105], ["Si", 0.5, 0.1667, 0.1105], ["Si", 0.6667, 0.5, 0.1105], ["Si", 0.8333, 0.8333, 0.1105], ["Si", 0.6667, 1.0, 0.1105], ["Si", 0.8333, 0.3333, 0.1105], ["Si", 0.0, 0.6667, 0.1105], ["Si", 0.0, 0.1667, 0.1105], ["C", 0.1667, 0.6667, 0.1243], ["C", 0.3333, 0.0, 0.1243], ["C", 0.1667, 0.1667, 0.1243], ["C", 0.3333, 0.5, 0.1243], ["C", 0.5, 0.8333, 0.1243], ["C", 0.5, 0.3333, 0.1243], ["C", 0.6667, 0.6667, 0.1243], ["C", 0.8333, 0.0, 0.1243], ["C", 0.6667, 0.1667, 0.1243], ["C", 0.8333, 0.5, 0.1243], ["C", 0.0, 0.8333, 0.1243], ["C", 0.0, 0.3333, 0.1243], ["Si", 0.1667, 0.6667, 0.1657], ["Si", 0.3333, 0.0, 0.1657], ["Si", 0.1667, 0.1667, 0.1657], ["Si", 0.3333, 0.5, 0.1657], ["Si", 0.5, 0.8333, 0.1657], ["Si", 0.5, 0.3333, 0.1657], ["Si", 0.6667, 0.6667, 0.1657], ["Si", 0.8333, 0.0, 0.1657], ["Si", 0.6667, 0.1667, 0.1657], ["Si", 0.8333, 0.5, 0.1657], ["Si", 0.0, 0.8333, 0.1657], ["Si", 0.0, 0.3333, 0.1657], ["C", 1.0, 0.5, 0.1794], ["C", 0.1667, 0.8333, 0.1794], ["C", 0.0, 0.0, 0.1794], ["C", 0.1667, 0.3333, 0.1794], ["C", 0.3333, 0.6667, 0.1794], ["C", 0.3333, 0.1667, 0.1794], ["C", 0.5, 0.5, 0.1794], ["C", 0.6667, 0.8333, 0.1794], ["C", 0.5, 1.0, 0.1794], ["C", 0.6667, 0.3333, 0.1794], ["C", 0.8333, 0.6667, 0.1794], ["C", 0.8333, 0.1667, 0.1794], ["Si", 1.0, 0.5, 0.221], ["Si", 0.1667, 0.8333, 0.221], ["Si", 0.0, 0.0, 0.221], ["Si", 0.1667, 0.3333, 0.221], ["Si", 0.3333, 0.6667, 0.221], ["Si", 0.3333, 0.1667, 0.221], ["Si", 0.5, 0.5, 0.221], ["Si", 0.6667, 0.8333, 0.221], ["Si", 0.5, 1.0, 0.221], ["Si", 0.6667, 0.3333, 0.221], ["Si", 0.8333, 0.6667, 0.221], ["Si", 0.8333, 0.1667, 0.221], ["C", 0.1667, 0.6667, 0.2348], ["C", 0.3333, 0.0, 0.2348], ["C", 0.1667, 0.1667, 0.2348], ["C", 0.3333, 0.5, 0.2348], ["C", 0.5, 0.8333, 0.2348], ["C", 0.5, 0.3333, 0.2348], ["C", 0.6667, 0.6667, 0.2348], ["C", 0.8333, 0.0, 0.2348], ["C", 0.6667, 0.1667, 0.2348], ["C", 0.8333, 0.5, 0.2348], ["C", 0.0, 0.8333, 0.2348], ["C", 0.0, 0.3333, 0.2348], ["H", 0.1667, 0.6667, 0.2583], ["H", 0.3333, 0.0, 0.2583], ["H", 0.1667, 0.1667, 0.2583], ["H", 0.3333, 0.5, 0.2583], ["H", 0.5, 0.8333, 0.2583], ["H", 0.5, 0.3333, 0.2583], ["H", 0.6667, 0.6667, 0.2583], ["H", 0.8333, 0.0, 0.2583], ["H", 0.6667, 0.1667, 0.2583], ["H", 0.8333, 0.5, 0.2583], ["H", 0.0, 0.8333, 0.2583], ["H", 0.0, 0.3333, 0.2583], ["O", 0.7197, 0.5393, 0.8822], ["Hf", 0.2494, 0.5538, 0.6831], ["Hf", 0.5833, 0.2008, 0.8084], ["Hf", 0.2128, 0.0178, 0.7659], ["B", 0.7749, 0.9823, 0.7049], ["O", 0.5091, 0.0114, 0.636], ["O", 0.3788, 0.0166, 0.7928], ["O", 0.9353, 0.5314, 0.8969], ["O", 0.0285, 0.8459, 0.9234], ["O", 0.1762, 0.5919, 0.8804], ["O", 0.4014, 0.4822, 0.6827], ["B", 0.9332, 0.9189, 0.7259], ["O", 0.6333, 0.3225, 0.9647], ["O", 0.1388, 0.4581, 0.8195], ["Hf", 0.4113, 0.3919, 0.7252], ["B", 0.8638, 0.3466, 0.8484], ["B", 0.4979, 0.2179, 0.8991], ["O", 0.1273, 0.5837, 0.7654], ["O", 0.9469, 0.4885, 0.8365], ["Hf", 0.3845, 0.8412, 0.8101], ["O", 0.5851, 0.0097, 0.8251], ["O", 0.6575, 0.8356, 0.9648], ["O", 0.6228, 0.3548, 0.7361], ["O", 0.3692, 0.1906, 0.9645], ["O", 0.5039, 0.3144, 0.6926], ["B", 0.5187, 0.5304, 0.6645], ["O", 0.8558, 0.5813, 0.6841], ["O", 0.3561, 0.6629, 0.9642], ["O", 0.3237, 0.4588, 0.7926], ["O", 0.4446, 0.796, 0.7747], ["O", 0.8171, 0.0474, 0.922], ["Hf", 0.3768, 0.6496, 0.8725], ["O", 0.4945, 0.4928, 0.6357], ["B", 0.7438, 0.3807, 0.7531], ["O", 0.4232, 0.8582, 0.8589], ["O", 0.7014, 0.2749, 0.6924], ["O", 0.4997, 0.4977, 0.9653], ["O", 0.465, 0.2469, 0.8722], ["O", 0.1584, 0.8526, 0.636], ["O", 0.9265, 0.2886, 0.8656], ["B", 0.0595, 0.5201, 0.8989], ["O", 0.9469, 0.7494, 0.8769], ["Hf", 0.506, 0.1611, 0.6617], ["B", 0.8759, 0.6081, 0.8851], ["B", 0.0774, 0.4291, 0.9497], ["O", 0.373, 0.0156, 0.6901], ["O", 0.9832, 0.2227, 0.7765], ["O", 0.8342, 0.1551, 0.966], ["O", 0.1234, 0.9388, 0.6806], ["Hf", 0.9149, 0.421, 0.6746], ["O", 0.8785, 0.6994, 0.9635], ["O", 0.01, 0.4899, 0.9649], ["Hf", 0.5252, 0.6646, 0.9414], ["Hf", 0.9431, 0.0357, 0.7919], ["O", 0.5319, 0.1112, 0.9042], ["O", 0.6903, 0.8748, 0.6374], ["O", 0.6721, 0.3283, 0.6365], ["B", 0.2354, 0.9499, 0.6984], ["O", 0.389, 0.717, 0.7086], ["O", 0.7217, 0.2827, 0.8418], ["O", 0.7191, 0.2949, 0.7767], ["O", 0.3279, 0.4422, 0.8471], ["B", 0.7439, 0.0073, 0.6515], ["Hf", 0.153, 0.409, 0.7682], ["B", 0.5658, 0.9631, 0.854], ["Hf", 0.5223, 0.7525, 0.7397], ["O", 0.5083, 0.5592, 0.8884], ["O", 0.1473, 0.6874, 0.8128], ["O", 0.0623, 0.3657, 0.6763], ["O", 0.2367, 0.4212, 0.7287], ["O", 0.0772, 0.4357, 0.9198], ["O", 0.0871, 0.5967, 0.6968], ["O", 0.8195, 0.1396, 0.6366], ["B", 0.6525, 0.6061, 0.8969], ["O", 0.3105, 0.6354, 0.6405], ["O", 0.0285, 0.9864, 0.6372], ["O", 0.8805, 0.0342, 0.8331], ["O", 0.0098, 0.9897, 0.7506], ["O", 0.7553, 0.8168, 0.7895], ["O", 0.4993, 0.3022, 0.9219], ["B", 0.9894, 0.866, 0.8962], ["O", 0.1277, 0.0548, 0.8007], ["O", 0.5007, 0.3238, 0.8133], ["O", 0.9985, 0.9907, 0.8874], ["O", 0.1433, 0.3599, 0.9633], ["B", 0.7811, 0.6201, 0.6657], ["O", 0.9078, 0.994, 0.7041], ["Hf", 0.5946, 0.991, 0.9237], ["O", 0.9636, 0.0231, 0.9626], ["B", 0.1068, 0.6763, 0.782], ["O", 0.8829, 0.7759, 0.723], ["O", 0.1408, 0.8279, 0.9646], ["O", 0.6956, 0.9369, 0.73], ["B", 0.1058, 0.9291, 0.6511], ["O", 0.5406, 0.5783, 0.7426], ["B", 0.6192, 0.3203, 0.7072], ["Hf", 0.5053, 0.4206, 0.8494], ["O", 0.5154, 0.9991, 0.9626], ["O", 0.1912, 0.8913, 0.726], ["O", 0.8721, 0.4845, 0.7434], ["B", 0.8766, 0.0711, 0.95], ["O", 0.8298, 0.6665, 0.6374], ["O", 0.7081, 0.702, 0.9182], ["O", 0.0645, 0.7648, 0.7709], ["O", 0.318, 0.2071, 0.7477], ["B", 0.7, 0.7192, 0.8088], ["B", 0.0794, 0.5416, 0.8251], ["B", 0.5011, 0.2739, 0.951], ["O", 0.3811, 0.6575, 0.8275], ["B", 0.2974, 0.4998, 0.8201], ["O", 0.6547, 0.6112, 0.6755], ["B", 0.0119, 0.7888, 0.9502], ["Hf", 0.9977, 0.679, 0.7254], ["O", 0.9822, 0.5, 0.6357], ["Hf", 0.8894, 0.0869, 0.8731], ["O", 0.4762, 0.7793, 0.9106], ["O", 0.6453, 0.6254, 0.8287], ["O", 0.355, 0.1701, 0.6368], ["O", 0.7211, 0.0137, 0.6804], ["O", 0.6681, 0.9943, 0.8747]]}, "structure_after_r2scan": {"lattice_angstrom": [[9.228, 5.328, 0.0], [-9.228, 5.328, 0.0], [0.0, 0.0, 45.577]], "sites_fractional": [["Si", 0.9981, 0.5033, 0.6011], ["Si", 0.1655, 0.8348, 0.6008], ["Si", 0.0029, 0.9944, 0.6015], ["Si", 0.1668, 0.332, 0.5949], ["Si", 0.328, 0.6609, 0.6052], ["Si", 0.3412, 0.1677, 0.6016], ["Si", 0.5014, 0.4976, 0.6007], ["Si", 0.6696, 0.8377, 0.6018], ["Si", 0.5, 0.9977, 0.6008], ["Si", 0.6706, 0.3323, 0.6014], ["Si", 0.8313, 0.6643, 0.6019], ["Si", 0.8301, 0.1598, 0.6007], ["C", 0.1679, 0.6675, 0.5886], ["C", 0.3337, 0.9991, 0.5869], ["C", 0.1692, 0.1653, 0.5885], ["C", 0.3336, 0.4995, 0.5879], ["C", 0.4973, 0.828, 0.589], ["C", 0.5036, 0.3338, 0.5871], ["C", 0.6662, 0.6681, 0.5884], ["C", 0.8385, 0.9993, 0.5872], ["C", 0.6679, 0.1648, 0.5867], ["C", 0.8323, 0.5, 0.587], ["C", 0.9974, 0.8292, 0.5868], ["C", 0.9985, 0.332, 0.5885], ["Si", 0.1675, 0.6678, 0.5468], ["Si", 0.3338, 0.9999, 0.5461], ["Si", 0.1672, 0.166, 0.5457], ["Si", 0.3338, 0.5008, 0.5457], ["Si", 0.4986, 0.8317, 0.547], ["Si", 0.5012, 0.3331, 0.5461], ["Si", 0.667, 0.6672, 0.5465], ["Si", 0.834, 0.9992, 0.5461], ["Si", 0.6665, 0.1662, 0.546], ["Si", 0.8329, 0.5005, 0.5461], ["Si", 0.9986, 0.8318, 0.546], ["Si", 0.999, 0.333, 0.5457], ["C", 0.1667, 0.5, 0.5323], ["C", 0.3333, 0.8333, 0.5323], ["C", 0.1667, 1.0, 0.5323], ["C", 0.3333, 0.3333, 0.5323], ["C", 0.5, 0.6667, 0.5323], ["C", 0.5, 0.1667, 0.5323], ["C", 0.6667, 0.5, 0.5323], ["C", 0.8333, 0.8333, 0.5323], ["C", 0.6667, 1.0, 0.5323], ["C", 0.8333, 0.3333, 0.5323], ["C", 0.0, 0.6667, 0.5323], ["C", 0.0, 0.1667, 0.5323], ["Si", 0.1667, 0.5, 0.4908], ["Si", 0.3333, 0.8333, 0.4908], ["Si", 0.1667, 1.0, 0.4908], ["Si", 0.3333, 0.3333, 0.4908], ["Si", 0.5, 0.6667, 0.4908], ["Si", 0.5, 0.1667, 0.4908], ["Si", 0.6667, 0.5, 0.4908], ["Si", 0.8333, 0.8333, 0.4908], ["Si", 0.6667, 1.0, 0.4908], ["Si", 0.8333, 0.3333, 0.4908], ["Si", 0.0, 0.6667, 0.4908], ["Si", 0.0, 0.1667, 0.4908], ["C", 0.1667, 0.6667, 0.477], ["C", 0.3333, 0.0, 0.477], ["C", 0.1667, 0.1667, 0.477], ["C", 0.3333, 0.5, 0.477], ["C", 0.5, 0.8333, 0.477], ["C", 0.5, 0.3333, 0.477], ["C", 0.6667, 0.6667, 0.477], ["C", 0.8333, 0.0, 0.477], ["C", 0.6667, 0.1667, 0.477], ["C", 0.8333, 0.5, 0.477], ["C", 0.0, 0.8333, 0.477], ["C", 0.0, 0.3333, 0.477], ["Si", 0.1667, 0.6667, 0.4355], ["Si", 0.3333, 0.0, 0.4355], ["Si", 0.1667, 0.1667, 0.4355], ["Si", 0.3333, 0.5, 0.4355], ["Si", 0.5, 0.8333, 0.4355], ["Si", 0.5, 0.3333, 0.4355], ["Si", 0.6667, 0.6667, 0.4355], ["Si", 0.8333, 0.0, 0.4355], ["Si", 0.6667, 0.1667, 0.4355], ["Si", 0.8333, 0.5, 0.4355], ["Si", 0.0, 0.8333, 0.4355], ["Si", 0.0, 0.3333, 0.4355], ["C", 1.0, 0.5, 0.4219], ["C", 0.1667, 0.8333, 0.4219], ["C", 0.0, 0.0, 0.4219], ["C", 0.1667, 0.3333, 0.4219], ["C", 0.3333, 0.6667, 0.4219], ["C", 0.3333, 0.1667, 0.4219], ["C", 0.5, 0.5, 0.4219], ["C", 0.6667, 0.8333, 0.4219], ["C", 0.5, 1.0, 0.4219], ["C", 0.6667, 0.3333, 0.4219], ["C", 0.8333, 0.6667, 0.4219], ["C", 0.8333, 0.1667, 0.4219], ["Si", 1.0, 0.5, 0.3803], ["Si", 0.1667, 0.8333, 0.3803], ["Si", 0.0, 0.0, 0.3803], ["Si", 0.1667, 0.3333, 0.3803], ["Si", 0.3333, 0.6667, 0.3803], ["Si", 0.3333, 0.1667, 0.3803], ["Si", 0.5, 0.5, 0.3803], ["Si", 0.6667, 0.8333, 0.3803], ["Si", 0.5, 1.0, 0.3803], ["Si", 0.6667, 0.3333, 0.3803], ["Si", 0.8333, 0.6667, 0.3803], ["Si", 0.8333, 0.1667, 0.3803], ["C", 0.1667, 0.6667, 0.3665], ["C", 0.3333, 0.0, 0.3665], ["C", 0.1667, 0.1667, 0.3665], ["C", 0.3333, 0.5, 0.3665], ["C", 0.5, 0.8333, 0.3665], ["C", 0.5, 0.3333, 0.3665], ["C", 0.6667, 0.6667, 0.3665], ["C", 0.8333, 0.0, 0.3665], ["C", 0.6667, 0.1667, 0.3665], ["C", 0.8333, 0.5, 0.3665], ["C", 0.0, 0.8333, 0.3665], ["C", 0.0, 0.3333, 0.3665], ["H", 0.1667, 0.6667, 0.343], ["H", 0.3333, 0.0, 0.343], ["H", 0.1667, 0.1667, 0.343], ["H", 0.3333, 0.5, 0.343], ["H", 0.5, 0.8333, 0.343], ["H", 0.5, 0.3333, 0.343], ["H", 0.6667, 0.6667, 0.343], ["H", 0.8333, 0.0, 0.343], ["H", 0.6667, 0.1667, 0.343], ["H", 0.8333, 0.5, 0.343], ["H", 0.0, 0.8333, 0.343], ["H", 0.0, 0.3333, 0.343], ["Si", 0.0005, 0.4986, 0.0007], ["Si", 0.1632, 0.8336, 0.0003], ["Si", 0.9932, 0.0055, 0.9988], ["Si", 0.1637, 0.3391, 0.9994], ["Si", 0.3359, 0.6664, 0.9995], ["Si", 0.3372, 0.1694, 1.0], ["Si", 0.4981, 0.4969, 0.0012], ["Si", 0.6637, 0.8335, 0.001], ["Si", 0.5009, 0.9982, 0.9986], ["Si", 0.6615, 0.3322, 0.0004], ["Si", 0.8402, 0.6723, 0.9993], ["Si", 0.8317, 0.1662, 0.0019], ["C", 0.1672, 0.6675, 0.0132], ["C", 0.3334, 0.9995, 0.0126], ["C", 0.1662, 0.1696, 0.0111], ["C", 0.3319, 0.4991, 0.0142], ["C", 0.4987, 0.8337, 0.0142], ["C", 0.4991, 0.3336, 0.0154], ["C", 0.6687, 0.6671, 0.013], ["C", 0.8295, 0.9993, 0.0149], ["C", 0.6651, 0.1671, 0.0134], ["C", 0.8328, 0.5006, 0.0124], ["C", 0.0001, 0.8407, 0.0139], ["C", 0.9977, 0.3326, 0.015], ["Si", 0.1673, 0.6669, 0.0549], ["Si", 0.3336, 0.9996, 0.0546], ["Si", 0.1666, 0.1672, 0.0543], ["Si", 0.3326, 0.4995, 0.0552], ["Si", 0.4995, 0.8334, 0.0552], ["Si", 0.4997, 0.3333, 0.0558], ["Si", 0.6675, 0.6668, 0.0549], ["Si", 0.8325, 0.9992, 0.0557], ["Si", 0.666, 0.1664, 0.0551], ["Si", 0.833, 0.5, 0.0547], ["Si", 0.9997, 0.8353, 0.0551], ["Si", 0.9998, 0.3332, 0.0557], ["C", 0.1667, 0.5, 0.0689], ["C", 0.3333, 0.8333, 0.0689], ["C", 0.1667, 1.0, 0.0689], ["C", 0.3333, 0.3333, 0.0689], ["C", 0.5, 0.6667, 0.0689], ["C", 0.5, 0.1667, 0.0689], ["C", 0.6667, 0.5, 0.0689], ["C", 0.8333, 0.8333, 0.0689], ["C", 0.6667, 1.0, 0.0689], ["C", 0.8333, 0.3333, 0.0689], ["C", 0.0, 0.6667, 0.0689], ["C", 0.0, 0.1667, 0.0689], ["Si", 0.1667, 0.5, 0.1105], ["Si", 0.3333, 0.8333, 0.1105], ["Si", 0.1667, 1.0, 0.1105], ["Si", 0.3333, 0.3333, 0.1105], ["Si", 0.5, 0.6667, 0.1105], ["Si", 0.5, 0.1667, 0.1105], ["Si", 0.6667, 0.5, 0.1105], ["Si", 0.8333, 0.8333, 0.1105], ["Si", 0.6667, 1.0, 0.1105], ["Si", 0.8333, 0.3333, 0.1105], ["Si", 0.0, 0.6667, 0.1105], ["Si", 0.0, 0.1667, 0.1105], ["C", 0.1667, 0.6667, 0.1243], ["C", 0.3333, 0.0, 0.1243], ["C", 0.1667, 0.1667, 0.1243], ["C", 0.3333, 0.5, 0.1243], ["C", 0.5, 0.8333, 0.1243], ["C", 0.5, 0.3333, 0.1243], ["C", 0.6667, 0.6667, 0.1243], ["C", 0.8333, 0.0, 0.1243], ["C", 0.6667, 0.1667, 0.1243], ["C", 0.8333, 0.5, 0.1243], ["C", 0.0, 0.8333, 0.1243], ["C", 0.0, 0.3333, 0.1243], ["Si", 0.1667, 0.6667, 0.1657], ["Si", 0.3333, 0.0, 0.1657], ["Si", 0.1667, 0.1667, 0.1657], ["Si", 0.3333, 0.5, 0.1657], ["Si", 0.5, 0.8333, 0.1657], ["Si", 0.5, 0.3333, 0.1657], ["Si", 0.6667, 0.6667, 0.1657], ["Si", 0.8333, 0.0, 0.1657], ["Si", 0.6667, 0.1667, 0.1657], ["Si", 0.8333, 0.5, 0.1657], ["Si", 0.0, 0.8333, 0.1657], ["Si", 0.0, 0.3333, 0.1657], ["C", 1.0, 0.5, 0.1794], ["C", 0.1667, 0.8333, 0.1794], ["C", 0.0, 0.0, 0.1794], ["C", 0.1667, 0.3333, 0.1794], ["C", 0.3333, 0.6667, 0.1794], ["C", 0.3333, 0.1667, 0.1794], ["C", 0.5, 0.5, 0.1794], ["C", 0.6667, 0.8333, 0.1794], ["C", 0.5, 1.0, 0.1794], ["C", 0.6667, 0.3333, 0.1794], ["C", 0.8333, 0.6667, 0.1794], ["C", 0.8333, 0.1667, 0.1794], ["Si", 1.0, 0.5, 0.221], ["Si", 0.1667, 0.8333, 0.221], ["Si", 0.0, 0.0, 0.221], ["Si", 0.1667, 0.3333, 0.221], ["Si", 0.3333, 0.6667, 0.221], ["Si", 0.3333, 0.1667, 0.221], ["Si", 0.5, 0.5, 0.221], ["Si", 0.6667, 0.8333, 0.221], ["Si", 0.5, 1.0, 0.221], ["Si", 0.6667, 0.3333, 0.221], ["Si", 0.8333, 0.6667, 0.221], ["Si", 0.8333, 0.1667, 0.221], ["C", 0.1667, 0.6667, 0.2348], ["C", 0.3333, 0.0, 0.2348], ["C", 0.1667, 0.1667, 0.2348], ["C", 0.3333, 0.5, 0.2348], ["C", 0.5, 0.8333, 0.2348], ["C", 0.5, 0.3333, 0.2348], ["C", 0.6667, 0.6667, 0.2348], ["C", 0.8333, 0.0, 0.2348], ["C", 0.6667, 0.1667, 0.2348], ["C", 0.8333, 0.5, 0.2348], ["C", 0.0, 0.8333, 0.2348], ["C", 0.0, 0.3333, 0.2348], ["H", 0.1667, 0.6667, 0.2583], ["H", 0.3333, 0.0, 0.2583], ["H", 0.1667, 0.1667, 0.2583], ["H", 0.3333, 0.5, 0.2583], ["H", 0.5, 0.8333, 0.2583], ["H", 0.5, 0.3333, 0.2583], ["H", 0.6667, 0.6667, 0.2583], ["H", 0.8333, 0.0, 0.2583], ["H", 0.6667, 0.1667, 0.2583], ["H", 0.8333, 0.5, 0.2583], ["H", 0.0, 0.8333, 0.2583], ["H", 0.0, 0.3333, 0.2583], ["O", 0.7142, 0.527, 0.8826], ["Hf", 0.2422, 0.5442, 0.6826], ["Hf", 0.5798, 0.1909, 0.8088], ["Hf", 0.2114, 0.0078, 0.7663], ["B", 0.7713, 0.9788, 0.7052], ["O", 0.5081, 0.0071, 0.636], ["O", 0.3769, 0.0092, 0.7931], ["O", 0.9285, 0.5159, 0.8966], ["O", 0.0248, 0.8348, 0.923], ["O", 0.17, 0.5801, 0.8797], ["O", 0.3956, 0.4749, 0.6825], ["B", 0.9341, 0.918, 0.7253], ["O", 0.6329, 0.3201, 0.9648], ["O", 0.1358, 0.4443, 0.82], ["Hf", 0.4044, 0.3815, 0.725], ["B", 0.8585, 0.3324, 0.8486], ["B", 0.4931, 0.2062, 0.8993], ["O", 0.1046, 0.5544, 0.7658], ["O", 0.9412, 0.4728, 0.8361], ["Hf", 0.3775, 0.8305, 0.8104], ["O", 0.5801, 0.9973, 0.8252], ["O", 0.6559, 0.8307, 0.9646], ["O", 0.6107, 0.3397, 0.7369], ["O", 0.3688, 0.1871, 0.9646], ["O", 0.5003, 0.3075, 0.6925], ["B", 0.514, 0.5237, 0.6645], ["O", 0.8501, 0.571, 0.6833], ["O", 0.3565, 0.6598, 0.9644], ["O", 0.3213, 0.4477, 0.7927], ["O", 0.4309, 0.7817, 0.7746], ["O", 0.8148, 0.0403, 0.9221], ["Hf", 0.3721, 0.6386, 0.8727], ["O", 0.4912, 0.4876, 0.6357], ["B", 0.7325, 0.3802, 0.7549], ["O", 0.4183, 0.8462, 0.8591], ["O", 0.6983, 0.268, 0.6937], ["O", 0.4977, 0.4929, 0.9655], ["O", 0.4566, 0.2324, 0.8724], ["O", 0.1564, 0.8525, 0.6363], ["O", 0.9223, 0.2748, 0.8657], ["B", 0.0551, 0.5089, 0.8986], ["O", 0.9429, 0.735, 0.8768], ["Hf", 0.5052, 0.1561, 0.6616], ["B", 0.87, 0.5941, 0.8851], ["B", 0.0771, 0.425, 0.95], ["O", 0.3737, 0.0109, 0.6901], ["O", 0.9793, 0.2061, 0.7778], ["O", 0.835, 0.1526, 0.9658], ["O", 0.1289, 0.9495, 0.6802], ["Hf", 0.9074, 0.4101, 0.6734], ["O", 0.8777, 0.6953, 0.9638], ["O", 0.0105, 0.4872, 0.9649], ["Hf", 0.5225, 0.6583, 0.9418], ["Hf", 0.9392, 0.0191, 0.7928], ["O", 0.527, 0.0995, 0.9045], ["O", 0.6899, 0.8731, 0.6373], ["O", 0.6749, 0.3255, 0.637], ["B", 0.2354, 0.9495, 0.6981], ["O", 0.376, 0.7047, 0.709], ["O", 0.7154, 0.2696, 0.8428], ["O", 0.7158, 0.2896, 0.7773], ["O", 0.326, 0.4325, 0.8473], ["B", 0.7425, 0.0051, 0.6513], ["Hf", 0.1476, 0.3922, 0.7688], ["B", 0.561, 0.9503, 0.8541], ["Hf", 0.5114, 0.7405, 0.7395], ["O", 0.5045, 0.5494, 0.8885], ["O", 0.1409, 0.6713, 0.8124], ["O", 0.0571, 0.3568, 0.6749], ["O", 0.2288, 0.4073, 0.7288], ["O", 0.0766, 0.4295, 0.92], ["O", 0.0746, 0.5784, 0.6979], ["O", 0.8175, 0.1383, 0.6367], ["B", 0.6483, 0.5961, 0.8972], ["O", 0.3079, 0.6305, 0.6403], ["O", 0.028, 0.9879, 0.637], ["O", 0.8715, 0.0168, 0.8334], ["O", 0.0053, 0.9756, 0.7513], ["O", 0.7489, 0.8019, 0.7895], ["O", 0.4989, 0.2939, 0.9218], ["B", 0.9851, 0.8527, 0.8957], ["O", 0.1241, 0.0392, 0.8015], ["O", 0.5001, 0.3157, 0.8138], ["O", 0.9934, 0.9766, 0.8866], ["O", 0.1436, 0.3571, 0.9636], ["B", 0.7768, 0.614, 0.6655], ["O", 0.9086, 0.0024, 0.7058], ["Hf", 0.5912, 0.9815, 0.9242], ["O", 0.9631, 0.0193, 0.9627], ["B", 0.1007, 0.6586, 0.7817], ["O", 0.8868, 0.7778, 0.7191], ["O", 0.1399, 0.826, 0.9647], ["O", 0.6853, 0.9226, 0.7291], ["B", 0.1064, 0.9326, 0.6509], ["O", 0.5327, 0.5681, 0.7422], ["B", 0.6125, 0.3104, 0.7079], ["Hf", 0.5014, 0.4084, 0.8502], ["O", 0.5142, 0.9948, 0.9629], ["O", 0.1885, 0.8857, 0.7251], ["O", 0.8521, 0.5013, 0.7474], ["B", 0.8759, 0.0667, 0.9502], ["O", 0.8271, 0.6654, 0.6375], ["O", 0.7057, 0.694, 0.918], ["O", 0.0744, 0.7582, 0.7701], ["O", 0.3119, 0.1972, 0.7479], ["B", 0.6939, 0.7064, 0.8092], ["B", 0.0744, 0.5262, 0.825], ["B", 0.5007, 0.2693, 0.9511], ["O", 0.3766, 0.6473, 0.8275], ["B", 0.2949, 0.4891, 0.8202], ["O", 0.6499, 0.6035, 0.6756], ["B", 0.0105, 0.7835, 0.9503], ["Hf", 0.9933, 0.6739, 0.7251], ["O", 0.9852, 0.5011, 0.6358], ["Hf", 0.8838, 0.0729, 0.8733], ["O", 0.4718, 0.7697, 0.9107], ["O", 0.642, 0.6155, 0.8297], ["O", 0.3558, 0.1671, 0.6369], ["O", 0.7205, 0.0116, 0.6803], ["O", 0.6636, 0.9813, 0.8749]]}, "definitions": "The barrier for holes is the channel's valence edge less the insulator's, and that for electrons is the insulator's conduction edge less the channel's. By our own rule, the glass's valence edge passes over one filled level for every 20 anions, which in oxides usually puts it 0.2 to 0.7 eV under the highest, and with nitrogen can put it further. Its conduction edge passes over up to as many empty levels that are spread over fewer than ten atoms.", "run_times": ["r²SCAN and HSE06 on the channel's crystal (8 atoms): 8 s on 16 vCPUs (Intel Xeon).", "melt, quench and vibrations of the glass with PET-MAD, 6 runs (116 atoms): 936 to 1,379 s each on 4 vCPUs (Intel Xeon).", "r²SCAN relaxation of the glass in the DFT code, 6 runs (116 atoms): 225 to 926 s each on 16 vCPUs (AMD EPYC).", "levels of the glass in the DFT code, once with HSE06 and twice with dielectric-dependent PBE0, 6 runs (116 atoms): 407 to 708 s each on 16 vCPUs (AMD EPYC, Intel Xeon).", "melt and quench of the insulator on the channel with PET-MAD, 10 runs (288 atoms): 691 to 1,654 s each on 16 vCPUs (AMD EPYC, Intel Xeon).", "r²SCAN relaxation of the stack in the DFT code, 10 runs (384 atoms): 227 to 401 s each on 16 vCPUs (Intel Xeon)."]}